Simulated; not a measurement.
{"formula": "RaPa(PO4)2", "space_group": "C2/c", "property": "refractive index and optical absorption", "method": {"name": "r²SCAN by independent particles, moved to HSE06's gap, without excitons, local fields, phonons or spin–orbit coupling", "program": "dft", "known_error": "We have no test on magnets, and in our tests on 54 other crystals with direct gaps over 1.2 eV, it missed the refractive index measured below the gap by 3% on average."}, "notes": ["Spin–orbit coupling, which is left out, splits a partly filled f shell, and may change the gap and this spectrum markedly.", "The onsets share the error of HSE06's gap. We have no test on such magnets, and in our tests on four magnetic dioxides of actinides HSE06 missed the measured gap by 0.3 eV on average.", "Coordinates of k are in the reciprocal axes of the conventional cell.", "The remaining notes are on the crystal's structure and ground state.", "Nearly all the compounds of Ra from which the hull is built are copies of like elements' compounds, so a missing competing phase is likelier than usual.", "Few compounds of Pa have been made, so a missing competing phase is likelier than usual.", "A partly filled 5f shell has several states in r²SCAN, and a calculation can end in one that is up to 0.1 eV per atom above the lowest, with another gap and another ranking of the magnetic orders.", "r²SCAN puts the filled 5f levels of protactinium too high and the empty ones too low, so the real gap may be much wider than r²SCAN's, as it was by 1.5 to 2 eV in our tests of three dioxides.", "With spin–orbit coupling a gap in r²SCAN is usually too narrow, so it needn't be nearer the real one than the gap without.", "r²SCAN can choose the wrong magnetic order, or give one to a crystal that really has none."], "caution": "Some of these results are doubtful; see the notes after them.", "structure": {"cell": {"a": 13.041, "b": 5.427, "c": 9.583, "beta": 102.79}, "sites": [["Ra", "4c", 0.25, 0.25, 0], ["Pa", "4e", 0, 0.1853, 0.25], ["P", "8f", 0.0883, 0.2606, 0.6113], ["O", "8f", 0.0274, 0.1845, 0.9095], ["O", "8f", 0.1074, 0.4851, 0.184], ["O", "8f", 0.1222, 0.2766, 0.4671], ["O", "8f", 0.1503, 0.0547, 0.7056]], "relaxed_in": "r²SCAN", "starting_structure": "a guess, made by putting other elements into another crystal's structure, with its cell estimated from like compounds, by learned potentials and a fit to DFT's volumes"}, "values": {"refractive_index_at_long_wavelengths": 1.74, "electronic_permittivity": 3.03, "refractive_index_at_589_nm": 1.76, "refractive_index_at_589_nm_by_polarisation": {"nearly perpendicular to the bc plane": 1.74, "at 6° from c": 1.76, "along b": 1.77}, "birefringence_at_long_wavelengths": 0.027, "birefringence_at_589_nm": 0.029, "abbe_number": 64, "onset_of_direct_absorption_at_1_per_μm_eV": 3.68, "onset_above_band_gap_eV": 0.32, "onset_of_direct_absorption_at_10_per_μm_eV": 7.12, "direct_absorption_at_589_nm_per_μm": 0, "efficiency_of_an_ideal_solar_cell_0.5_μm_thick_by_direct_absorption_percent": 0.6}, "ground_state": {"method": "r²SCAN", "program": "dft", "energy_above_hull_meV_per_atom": 0, "magnetic_order": "antiferromagnetic", "kind_of_order_is_decided_in_this_method": false}, "notes_on_the_results": {"notes": ["Every transition is moved up by 2.18 eV, which makes the least direct gap 3.37 eV, as in HSE06. That is also its band gap, to within 0.02 eV.", "The transition across r²SCAN's least direct gap, at the zone-boundary point k = (0.5, 0.5, 0), is forbidden or nearly so: its Kane energy 2|p|²/m is under 0.01 eV. No transition at that point up to 3.0 eV higher has a mean Kane energy of 1 eV.", "Direct absorption that is under 1 per μm, but can still matter in a thick piece, begins at the least direct gap of 3.37 eV.", "Some polarisation reaches 1 per μm at 3.39 eV, and each has done so by 3.66 eV. But they don't all reach it at once until 6.64 eV.", "Up to 10 eV, the mean ε₂, smoothed by 0.1 eV, has peaks of 0.37 at 5.5 eV and 1.5 at 7.5 eV.", "The shift exceeds the gap that it corrects, so the strength of the absorption near the edge is uncertain. Where that absorption is strong, the index is uncertain too, even at long wavelengths. In a magnet one shift for all transitions is crude, and those within an ion's own shell, which colour many such crystals, are missing. With Pa, spin–orbit coupling could lower the edge by anything from almost nothing to about 1.2 eV, and no value from this spectrum is corrected for that. If p, d or f levels of Pa form a band edge, spin–orbit coupling mixes them, which can brighten a weak or forbidden transition, though not one that parity forbids, and can shrink the spread between polarisations. r²SCAN misplaces the f levels of Pa, so the transitions from or to them are unreliable.", "The remaining notes are on the crystal's structure and ground state.", "The ground state's moments on protactinium are the spins alone, without the orbital moments that spin–orbit coupling brings. The real moments on protactinium, and their order, may be quite different, or they may vanish.", "The magnetic order is undecided, since the lowest states are too close to rank with confidence.", "The gap depends on the order: in r²SCAN and on the same k-points, another state, with a net moment of 1.0 μB per formula unit, has a gap that is 0.11 eV narrower."]}, "run_times": {"this_property": ["HSE06 single point with band energies, 2 runs (24 atoms, 24 k-points, bands at 5 k-points, spin-polarised): 5.3 to 12 min each on 32 vCPUs.", "PBEsol+U single point, 2 runs (24 atoms, 9 k-points, spin-polarised): 35 to 55 s each on 4 vCPUs (Intel Xeon).", "PBEsol+U search for the lowest filling of the orbitals (24 atoms, 9 k-points, spin-polarised, light settings): 2.2 min on 4 vCPUs (Intel Xeon).", "r²SCAN single point with independent-particle optics, 2 runs (24 atoms, 120 k-points, spin-polarised): 3.3 min (1 k-point for the optics, 65 empty bands) and 24 min (106 empty bands, k·p interpolation between the k-points) on 16 vCPUs (Intel Xeon).", "Together these used 17 vCPU-hours."]}}